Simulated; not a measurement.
{"formula": "TaMnRu2", "space_group": "P4/mmm", "property": "magnetocrystalline anisotropy and orbital moments", "method": {"name": "r²SCAN with spin–orbit coupling, in the projected form, by second variation, summed by tetrahedra", "program": "dft", "known_error": "On 20 ferromagnetic metals in our tests, given their measured structures and orders, it had the measured easy direction for 16 and the anisotropy constant within a factor of two for 10, but another order can reverse its sign. r²SCAN has no unique form for spins that can tilt. On 60 random magnets with small cells, in the DFT code but with smearing, older PAW data and coarser k-meshes, the spin–orbit part in its multicollinear form, which we trust less, differed from the projected form's by a median of 21%, and had the other sign for 6. In the projected form, second variation came within 10% of self-consistent runs for 56 of the 58 of those that had both."}, "notes": ["In the calculated order, spins are opposed in half of the Mn–Mn pairs at 3.13 Å and in half at 4.43 Å. The real crystal's pattern can be another.", "With so heavy an element, second variation can be a third off a self-consistent result.", "The anisotropy is for 0 K, and includes the dipolar energy. We haven't tested the orbital moments against measurements.", "The remaining notes are on the crystal's structure and ground state.", "A non-collinear magnetic order, of which none was calculated, may be lower.", "r²SCAN can give a metal moments that are too large, or that the real one lacks, and can choose the wrong order."], "structure": {"cell": {"a": 3.129, "c": 6.062}, "sites": [["Ta", "1a", 0, 0, 0], ["Mn", "1b", 0, 0, 0.5], ["Ru", "2h", 0.5, 0.5, 0.251]], "relaxed_in": "r²SCAN", "starting_structure": "a calculated one from the Open Quantum Materials Database"}, "values": {"anisotropy_constant_MJ_per_m3": 0.98, "anisotropy_energy_meV_per_magnetic_atom": 0.36, "easy_axis": "[110]", "hard_axis": "c", "direction_is_clear_of_the_k_point_error": true, "orbital_moments_μB": {"spins along [110]": {"Mn": 0.028, "Ru": 0.001}, "spins along [1 −1 0]": {"Mn": 0.026, "Ru": -0.005}}}, "ground_state": {"method": "r²SCAN", "program": "dft", "energy_above_hull_meV_per_atom": 15, "magnetic_order": "antiferromagnetic"}, "notes_on_the_results": {"notes": ["Spin–orbit coupling is added to the collinear state by second variation. In r²SCAN the spin moments within atomic spheres are Mn ±3.89, Ru ±0.15 μB.", "The easiest direction is [110]. Spins along [1 −1 0] cost 0.364 meV per magnetic atom more, and along c, the hardest, 0.763. The barrier between the first two is K = 0.98 MJ/m³, to within about 0.08 from the k-points and how they are summed. The order has less symmetry than the crystal, and this is for the domain whose spins are reversed by the shortest step along [1 −1 0] and kept by that along [110].", "In meV per magnetic atom, the energy along [1 −1 0] less that along [110] is made of +0.241 from spin–orbit coupling in second variation with smearing, +0.060 from removing the smearing and +0.063 from the dipolar fields between the atoms (without a sample's shape). Half the change in each element's spin–orbit energy is Ta +0.102, Mn −0.006, Ru +0.152. That splits what two elements cause together equally between them, and would add up to the first part if second order were exact.", "Orbital moments are means over a site's atoms, projected on orthogonalised (Löwdin) atomic orbitals, in second variation, and positive where parallel to the atom's spin.", "The dipolar part is summed over the spin density of the run without spin–orbit coupling. It leaves out each atom's field on itself, taking an atom to be all the points that lie nearest to it.", "In its projected form, r²SCAN sees the spin density only along the direction that is being tested, so a tilt of the spins away from that direction has no exchange field.", "The finest k-mesh has 4,050 points. The directions' energies are summed on it by tetrahedra, which have no smearing but converge more slowly with the k-mesh. The density, the spin and orbital moments and the elements' shares have a Gaussian smearing of 0.1 eV. The PAW data and the cutoff, of 528 eV, are the defaults of the DFT code.", "The remaining notes are on the crystal's structure and ground state.", "The crystal lies 15 meV per atom above another structure of this formula, one from the Materials Project in space group Fm-3m."]}, "run_times": {"this_property": ["r²SCAN single point (16 atoms, 150 k-points, spin-polarised): 77 s on 8 vCPUs (Intel Xeon).", "NumPy and SciPy, dipolar sum over the spin density: 12 s on 8 vCPUs (Intel Xeon).", "r²SCAN single point with force-theorem magnetic anisotropy, continued from the converged state, 2 runs (16 atoms, 150 k-points, spin-polarised): 14 min (1,200-point k-mesh for the non-self-consistent bands) and 36 min (4,050-point k-mesh for the non-self-consistent bands) on 8 vCPUs (Intel Xeon).", "Together these used 6.8 vCPU-hours."]}}